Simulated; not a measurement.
{"formula": "CaHPO3·H2O", "space_group": "P2_1/c", "property": "refractive index and optical absorption", "method": {"name": "r²SCAN+rVV10 by independent particles, moved to HSE06's gap, without excitons, local fields, phonons or spin–orbit coupling", "program": "dft", "known_error": "In our tests on 54 crystals with direct gaps over 1.2 eV, it missed the refractive index measured below the gap by 3% on average, while Abbe numbers were about a quarter too high, and absorption near the edge was often only half the measured."}, "notes": ["Local fields would lower the index and the absorption most for light polarised perpendicular to its layers. In our tests on four layered semiconductors, that index less the one within the layers was 0.2 to 0.6 too high, so a large birefringence may be half the real one, and a small one many times too small or of the wrong sign.", "The onsets share the error of HSE06's gap. In our tests on 19 crystals other than halides to which it gave over 6 eV, HSE06 missed the measured gap, mostly an edge of absorption, by 0.65 eV on average, and was usually too narrow.", "The remaining notes are on the crystal's structure and ground state.", "The gap in r²SCAN+rVV10 is typically 20 to 30% too narrow, by our tests."], "values": {"refractive_index_at_long_wavelengths": 1.6, "electronic_permittivity": 2.55, "refractive_index_at_589_nm": 1.61, "refractive_index_at_589_nm_by_polarisation": {"along b": 1.59, "along a": 1.61, "perpendicular to the ab plane": 1.63}, "birefringence_at_long_wavelengths": 0.031, "birefringence_at_589_nm": 0.031, "abbe_number": 73, "onset_of_direct_absorption_at_1_per_μm_eV": 8.36, "onset_above_band_gap_eV": 0.24, "onset_of_direct_absorption_at_10_per_μm_eV": 8.62, "direct_absorption_at_589_nm_per_μm": 0, "efficiency_of_an_ideal_solar_cell_0.5_μm_thick_by_direct_absorption_percent": 0.0}, "structure": {"cell": {"a": 7.52, "b": 6.67, "c": 7.904, "beta": 109.88}, "sites": [["Ca", "4e", 0.1075, 0.1333, 0.3486], ["H", "4e", 0.3132, 0.0549, 0.7182], ["H", "4e", 0.3955, 0.7311, 0.5146], ["H", "4e", 0.4984, 0.0888, 0.6749], ["P", "4e", 0.2272, 0.6391, 0.5119], ["O", "4e", 0.067, 0.704, 0.9556], ["O", "4e", 0.1803, 0.0211, 0.8635], ["O", "4e", 0.2616, 0.559, 0.7], ["O", "4e", 0.3604, 0.1032, 0.6244]], "relaxed_in": "r²SCAN+rVV10", "starting_structure": "a measured one from the Crystallography Open Database"}, "ground_state": {"method": "r²SCAN+rVV10", "program": "dft", "energy_above_hull_meV_per_atom": 18, "magnetic_order": "none"}, "notes_on_the_results": {"notes": ["Every transition is moved up by 1.23 eV, which makes the least direct gap 8.13 eV, as in HSE06. That is also its band gap, to within 0.02 eV.", "The transition across r²SCAN+rVV10's least direct gap, at Γ, is weak: its Kane energy 2|p|²/m is 0.04 eV, as a mean over polarisations. The first transition at that point whose mean Kane energy is 1 eV or more lies 0.50 eV higher.", "Some polarisation reaches 1 per μm at 8.32 eV, and at 8.43 eV all of them do, a spread of 0.11 eV. The first polarisation lies along b and the last at 9° from a, 90° apart.", "Up to 15 eV, the mean ε₂, smoothed, has peaks of 3.3 at 10.7 eV and 2.8 at 13.2 eV."]}, "run_times": {"this_property": ["HSE06 single point with band energies (36 atoms, 20 k-points, bands at 6 k-points): 28 s on 16 vCPUs (AMD EPYC).", "r²SCAN+rVV10 single point with independent-particle optics, 2 runs (36 atoms, 60 k-points): 19 s (1 k-point for the optics, 89 empty bands) and 3.4 min (121 empty bands) on 16 vCPUs (AMD EPYC).", "Together these used 67 vCPU-minutes."]}}